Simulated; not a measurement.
{"formula": "Zn2As2O7", "space_group": "C2/c", "property": "lattice thermal conductivity", "of": {"temperature_K": 300}, "method": {"name": "the phonons' Boltzmann equation with three-phonon, four-phonon and isotope scattering, and wave-like tunnelling between branches, on forces from r²SCAN", "program": "The DFT code, phono3py 4.13 and FourPhonon 1.3, with our own scripts for the force constants", "known_error": "In our test of r²SCAN near 300 K on 7 crystals with such strongly damped phonons, it was typically a factor of 1.4 from the measured value, and mostly too low."}, "notes": ["The crystal is taken as perfectly ordered, and any mixing of its elements on one kind of site, as in a solid solution, would usually lower the conductivity, and greatly if their masses differ widely.", "The conductivity is a mean over directions, for the perfect lattice as it is at 0 K, whether or not that survives to this temperature.", "The force constants were fitted to the forces in 70 randomly displaced supercells, with Born charges found by perturbation theory with r²SCAN.", "The strongest bonds set the cubic forces' share, which says little of a loosely held atom.", "The carriers' medians are weighted by the heat that each mode carries, and that of the free path needn't be the product of the other two. These medians follow whichever modes still carry the heat, so more scattering can raise them.", "Branches are counted from the lowest at each wavevector.", "The phonons' mesh has 250 wavevectors, and a listed mode's share of the heat is that of all its equivalent wavevectors together. The modes nearest Γ also stand for the longer waves that the mesh misses, so their shares, and those of the lowest frequencies, depend on the mesh. The four-phonon rates are sampled at random, so the lifetime and share of a mode that is scattered mostly that way can be far off.", "Tunnelling between branches is in the conductivity, and is left out of the shares of the heat and of the medians.", "An element's sites are numbered in the order in which the structure lists them.", "Wavevectors q are in the reciprocal axes of the conventional cell.", "The remaining notes are on the crystal's structure and ground state.", "A crystal with this formula and space group has been made, but this one began from another, predicted structure, and needn't have the same arrangement of atoms.", "The gap in r²SCAN is typically 20 to 30% too narrow, by our tests."], "caution": "Some of these results are doubtful; see the notes after them.", "values": {"conductivity_W_per_m_K": 2.5, "conductivity_by_axis_W_per_m_K": {"a": 1.9, "b": 2.5, "c": 2.9}, "principal_conductivities_W_per_m_K": [1.9, 2.5, 2.9], "isotopically_pure_conductivity_W_per_m_K": 2.5, "conductivity_in_100_nm_grains_W_per_m_K": 2.0, "conductivity_by_axis_within_one_100_nm_grain_W_per_m_K": {"a": 1.6, "b": 2.0, "c": 2.3}, "frequency_below_which_heat_is_carried_in_100_nm_grains_cm-1": {"50%": 59, "90%": 217}, "percent_of_heat_by_the_lowest_three_branches_in_100_nm_grains": 65, "lattice_thermal_diffusivity_mm2_per_s": 0.99, "isochoric_heat_capacity_MJ_per_m3_K": 2.48, "heat_carriers": {"median_free_path_nm": 22, "median_speed_km_per_s": 2.5, "median_lifetime_ps": 6.4, "percent_of_heat_capacity_that_carries_half_the_heat": 0.6}, "frequency_below_which_heat_is_carried_cm-1": {"50%": 46, "90%": 172}, "percent_of_heat_by_frequency_cm-1": {"0 to 50": 54, "50 to 100": 25, "100 to 150": 8, "150 to 200": 4, "200 to 250": 3, "250 to 300": 1, "over 300": 4}, "percent_of_heat_by_branch": {"1": 24, "2": 28, "3": 20, "4": 3, "5": 2, "6": 1, "7 to 66": 21}, "modes_that_carry_the_most_heat": [{"branch": 3, "at": "q = (0, 0, 1/5)", "equivalent_wavevectors": 2, "frequency_cm-1": 44, "speed_km_per_s": 6.0, "lifetime_ps": 15, "percent_of_heat": 5.1}, {"branch": 1, "at": "q = (0, 0, 1/5)", "equivalent_wavevectors": 2, "frequency_cm-1": 20, "speed_km_per_s": 2.8, "lifetime_ps": 60, "percent_of_heat": 4.5}, {"branch": 2, "at": "q = (0, 1/5, 1/5)", "equivalent_wavevectors": 4, "frequency_cm-1": 32, "speed_km_per_s": 2.9, "lifetime_ps": 23, "percent_of_heat": 3.6}, {"branch": 2, "at": "q = (1/5, 1/5, 0)", "equivalent_wavevectors": 4, "frequency_cm-1": 38, "speed_km_per_s": 2.9, "lifetime_ps": 17, "percent_of_heat": 3.1}, {"branch": 2, "at": "q = (0, 1/5, 0)", "equivalent_wavevectors": 2, "frequency_cm-1": 27, "speed_km_per_s": 3.4, "lifetime_ps": 24, "percent_of_heat": 3.0}, {"branch": 1, "at": "q = (1/5, 0, −1/5)", "equivalent_wavevectors": 2, "frequency_cm-1": 25, "speed_km_per_s": 2.6, "lifetime_ps": 32, "percent_of_heat": 2.9}, {"branch": 3, "at": "q = (0, 1/5, 0)", "equivalent_wavevectors": 2, "frequency_cm-1": 45, "speed_km_per_s": 5.0, "lifetime_ps": 10, "percent_of_heat": 2.9}, {"branch": 1, "at": "q = (0, 1/5, 1/5)", "equivalent_wavevectors": 4, "frequency_cm-1": 28, "speed_km_per_s": 2.4, "lifetime_ps": 22, "percent_of_heat": 2.4}], "heat_capacity_weighted_anharmonic_linewidth_percent_of_frequency": 4.3, "cubic_forces_at_classical_thermal_displacements_percent_of_harmonic": 16, "four_phonon_percent_of_heat_carrying_phonons_scattering": 23, "tunnelling_percent_of_conductivity": 22}, "structure": {"cell": {"a": 7.063, "b": 8.388, "c": 9.681, "beta": 108.44}, "sites": [["Zn", "8f", 0.0351, 0.1848, 0.4834], ["As", "8f", 0.2084, 0.4969, 0.7042], ["O", "4e", 0, 0.565, 0.25], ["O", "8f", 0.1059, 0.0125, 0.6365], ["O", "8f", 0.172, 0.3409, 0.1022], ["O", "8f", 0.2472, 0.3353, 0.6136]], "relaxed_in": "r²SCAN", "starting_structure": "a calculated one from the Alexandria database"}, "ground_state": {"method": "r²SCAN", "program": "dft", "energy_above_hull_meV_per_atom": 1, "magnetic_order": "none"}, "notes_on_the_results": {"notes": ["The direction of the lowest principal value lies 4° from a.", "The conductivity would be 30% higher without four-phonon scattering, and unchanged in the relaxation-time approximation.", "Our own correction for the longest sound waves, which phono3py's mesh samples poorly, gives 14% of the conductivity.", "The grains' walls are taken to scatter every phonon. The conductivity in grains includes 0.53 W/(m K) of tunnelling, which was calculated again with the walls' scattering added to the modes' widths. The values by axis within one grain include tunnelling.", "Tunnelling isn't calculated again for the mean values without four-phonon scattering and with one isotope of each element, but is held at 0.53 W/(m K).", "By the fitted force constants, the lowest optical mode at Γ is 78 cm⁻¹, with 63% of its kinetic energy on O (30% on O3 and 20% on O4) and 37% on As; and the lowest mode of the waves that double the cell, at q = (1/2, 1/2, 0), is 47 cm⁻¹, with 39% of its kinetic energy on Zn, 36% on O (14% on O1 and 14% on O3) and 25% on As. A mode can be low because its atoms are heavy, so these shares needn't show which atom is held most loosely.", "At 300 K its phonons are strongly damped. Heat then also shifts their frequencies, which is left out, and can change the value by a third or more.", "A separate calculation of its harmonic spectrum, by frozen waves, found no imaginary mode at its own wavevectors."]}, "run_times": {"this_property": ["Drawing of randomly displaced supercells: 4 s on 4 vCPUs (Intel Xeon).", "r²SCAN single point, 66 runs: from 8 s (66 atoms, 6 k-points) to 44 s (110 atoms, 4 k-points) on 16 vCPUs (Intel Xeon), summing to 21 min.", "r²SCAN single point, 8 runs: from 18 s (66 atoms, 4 k-points) to 31 s (88 atoms, 2 k-points) on 4 vCPUs (Intel Xeon), summing to 3.6 min.", "r²SCAN DFPT permittivity and Born charges with their ground state (22 atoms, 60 k-points, further k-points of its own for the field's response): 1.9 min on 16 vCPUs (Intel Xeon).", "phono3py and FourPhonon, phonon Boltzmann transport with three-phonon scattering and randomly sampled four-phonon processes, after a fit of force constants to given forces (22 atoms, 250 three-phonon q-points): 5.6 min on 16 vCPUs (AMD EPYC).", "Together these used 7.9 vCPU-hours."]}}